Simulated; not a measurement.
{"formula": "Sr2Ga5Al3", "space_group": "P-4m2", "property": "plasma frequency and Fermi velocity", "method": {"name": "r²SCAN", "program": "The DFT code and BoltzTraP2 26.3.1", "known_error": "In our tests on 28 metals, its plasma frequencies missed the measured ones by 13% in the median and were mostly too high, most of all in the magnets Fe and FeSn, at 1.7 and 2.6 times the measured."}, "notes": ["BoltzTraP2 interpolated the bands from 11532 irreducible k-points. The sums over the Fermi surface are at 300 K, without spin–orbit coupling. The plasma frequency is Drude's, unscreened. All electrons are taken to have one mean free path λ, which isn't calculated. Correlations that make electrons heavier are left out."], "values": {"plasma_frequency_eV": 4.36, "rms_fermi_velocity_1e5_m_per_s": 9.16, "resistivity_times_mean_free_path_1e-16_ohm_m2": 25.4, "lowest_plasma_frequency_eV": 2.15, "highest_plasma_frequency_eV": 5.12, "resistivity_times_mean_free_path_along_best_axis_1e-16_ohm_m2": 18.8, "resistivity_times_mean_free_path_along_worst_axis_1e-16_ohm_m2": 84.6}, "structure": {"cell": {"a": 4.445, "c": 10.841}, "sites": [["Sr", "2g", 0, 0.5, 0.244], ["Ga", "1a", 0, 0, 0], ["Ga", "1b", 0.5, 0.5, 0], ["Ga", "1c", 0.5, 0.5, 0.5], ["Ga", "2g", 0, 0.5, 0.8697], ["Al", "1d", 0, 0, 0.5], ["Al", "2g", 0, 0.5, 0.6347]], "relaxed_in": "r²SCAN", "starting_structure": "a calculated one from the Alexandria database"}, "ground_state": {"method": "r²SCAN", "program": "dft", "energy_above_hull_meV_per_atom": 48, "magnetic_order": "none"}, "notes_on_the_results": {"notes": ["The plasma frequency is 5.12 eV in the ab plane and 2.15 along c, with a root mean square of 4.36. On their own k-mesh, these sums have 0.19 states per eV and atom at the Fermi level.", "The resistivity times λ is 18.8 × 10⁻¹⁶ Ω m² in the ab plane and 84.6 along c, with a harmonic mean of 25.4.", "The remaining notes are on the crystal's structure and ground state.", "Another structure of this formula, one from Alexandria in space group Ibam, lies 22 meV per atom below the crystal."]}, "run_times": {"this_property": ["r²SCAN single point with band energies (10 atoms, 200 k-points, bands at 50 k-points): 16 s on 4 vCPUs (AMD EPYC).", "r²SCAN single point with band energies, 17 runs (10 atoms, 200 k-points): from 8 s (bands at 105 k-points) to 2.2 min (bands at 2,307 k-points) on 16 vCPUs, summing to 15 min.", "BoltzTraP2, band interpolation and Boltzmann transport, 5 runs (10 atoms, 5 bands): from 5 s (50 irreducible k-points) to 22 s (1,560 irreducible k-points) on 4 vCPUs (AMD EPYC), summing to 48 s.", "BoltzTraP2, band interpolation and Boltzmann transport, 2 runs (10 atoms, 5 bands): 95 s (4,301 irreducible k-points) and 10 min (11,532 irreducible k-points) on 32 vCPUs.", "Together these used 10 vCPU-hours."]}}